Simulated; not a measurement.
{"subject": "Segregation of F as an interstitial to the coincidence interface of Al-terminated θ-CuAl2(001) with TiN(001)", "series": ["Guests as interstitials at the coincidence interface of Al-terminated θ-CuAl2(001) with TiN(001), in which the guest changes", "F as an interstitial at the interfaces of CuAl2 (θ phase), in which the other material or the faces that meet changes"], "method": "Plane-wave PAW r²SCAN, at a cutoff of 570 eV, with no spin–orbit coupling, zero-point energy or entropy. The periodic cell has 136 sites and one guest for every 0.72 nm² of the interface, 8.5 Å from its images. Its size is fixed, and its second interface, whose atoms are held, is 15.1 Å away across the CuAl2. The learned potential PET-MAD proposed forms at the interface from 53 starts. r²SCAN relaxed 3 of those forms, mostly the likeliest to be lowest. The perfect crystal, in a cell of 96 sites, was searched likewise. Throughout, the perfect crystal included, the guest is an added atom. It may prefer another sort of site, which isn't compared here. A guest beside a vacancy wasn't tried, and a large one may lie lower there. Nor was it tried on the sites of the TiN or inside that, where it may lie lower. Relaxations ran to 0.015 eV/Å, looser than the program's default, on 5 k-points with a Gaussian smearing of 0.25 eV. Each energy is a single point on 35 k-points, at a smearing of 0.15 eV, with a search for lower electronic states, extrapolated to no smearing. In those the program solves a few k-points and interpolates to the rest, which isn't its default, and the search's trials take a coarser mesh. The other cells' meshes are about as dense. The other methods are such single points on r²SCAN's lowest structures, scaled to their own volume of CuAl2: PBEsol (510 eV, lengths × 1.0011) and RPBE (510 eV, lengths × 1.0199). Neighbours are an element's atoms up to 1.25 times as far as its nearest. A Bader charge is left out where the program warned that the basins are ill-defined. A segregation energy is a form's energy less that of the guest's lowest form in the perfect crystal, so a negative one means that the interface binds it. Whether the guest would dissolve or precipitate isn't tested.", "known_errors": "In our tests on 6 cases at interfaces, twice the area moved the lowest segregation energy by 0.04 eV on average (8% of the mean size, and at most 0.11 eV), and the change in the work of separation by 0.07 eV on average (8% of the mean size, and at most 0.18 eV). Harder searches on other potentials found a form over 0.05 eV lower, in the bulk or at the interface, in none of 20 random cases, and on the faces in 4 of 20. None of those tests had a compound wire or SiO2. An added guest in a conducting compound has many forms. ", "lab_check": "Too few measurements could be compared to pass or fail our segregation energies at interfaces. Against the only one, a loosely measured enthalpy at Al's interface with Al₂O₃, r²SCAN bound the guest too weakly, by 57% of the measured size.", "clean_interface": {"method": "r²SCAN", "surface_cells_of_wire_and_partner": [1, 4], "angle_between_their_shortest_lattice_vectors_deg": 0.0, "wire_strain_percent": 0, "partner_principal_strains_percent": [0.3, 0.3], "wire_thickness_A": 15.1, "partner_thickness_A": 8.5, "wire_atoms_in_a_full_layer": 12, "wire_atoms_added_at_the_interface": 0, "wires_outer_layers": [{"atoms": 8, "spacing_from_the_partners_first_layer_A": 2.02}, {"atoms": 4, "spacing_from_the_partners_first_layer_A": 3.23}], "pairs_across_the_interface": {"Al-N": {"shortest_A": 1.96, "within_2.3_A": {"pairs_per_nm2": 11.1, "mean_A": 1.96}}, "Al-Ti": {"shortest_A": 2.92, "within_3.37_A": {"pairs_per_nm2": 44.4, "mean_A": 2.97}}, "Cu-N": {"shortest_A": 3.82}, "Cu-Ti": {"shortest_A": 3.28, "within_3.5_A": {"pairs_per_nm2": 5.6, "mean_A": 3.28}}}, "work_of_separation_J_m2": 1.68, "work_of_adhesion_against_a_perfect_face_J_m2": 1.68, "work_of_parting_one_layer_within_the_wire_J_m2": 2.53, "found_by": "learned potentials' searches over translations and the number of the wire's formula units, with the lowest forms relaxed in r²SCAN. The orientation and termination were chosen, and the interface was kept sharp."}, "in_the_perfect_crystal": [{"form": "interstitial", "r²SCAN": {"nearest_site_of_the_clean_cell_A": 1.35, "guest_to_neighbours_A": {"Al": [1.77, 1.77]}, "guest_Voronoi_volume_A3": 12.7, "largest_move_of_the_host_A": 0.42, "guest_Bader_charge_e": -1.06}}, {"form": "interstitial", "r²SCAN": {"nearest_site_of_the_clean_cell_A": 1.43, "guest_to_neighbours_A": {"Al": [1.81, 1.81], "Cu": [2.35, 2.35]}, "guest_Voronoi_volume_A3": 11.2, "largest_move_of_the_host_A": 0.38, "guest_Bader_charge_e": -1.05, "above_the_lowest_eV": 1.2}}], "at_the_interface": [{"form": "interstitial, 0.9 Å from the plane", "such_places_per_nm2": 5.55, "r²SCAN": {"nearest_site_of_the_clean_cell_A": 1.83, "guest_to_neighbours_A": {"Al": [1.85], "Ti": [2.02]}, "guest_Voronoi_volume_A3": 13.4, "largest_move_of_the_host_A": 0.6, "guest_Bader_charge_e": -0.95, "segregation_energy_eV": -0.88}}, {"form": "interstitial, 3.2 Å from the plane", "such_places_per_nm2": 5.55, "r²SCAN": {"nearest_site_of_the_clean_cell_A": 1.39, "guest_to_neighbours_A": {"Al": [1.77, 1.77]}, "guest_Voronoi_volume_A3": 13.9, "largest_move_of_the_host_A": 0.41, "segregation_energy_eV": -0.73}}], "lowest_form": {"segregation_energy_eV": {"r²SCAN": -0.88, "PBEsol": -0.82, "RPBE": -0.79}, "agreement": "The methods agree on the sign. In r²SCAN, PBEsol and RPBE the interface binds the guest. They span 0.09 eV, or 10% of the largest."}, "cohesion": {"method": "The cell is parted between its two materials by 13 Å of vacuum, with a dipole correction, and relaxed. The change in the work of separation is the guest's energy on the faces less that in its lowest form at the interface (Rice and Wang's measure), so a positive one strengthens it and a negative one embrittles it. This is ideal brittle parting, with no plasticity, and it matters only as far as the guest gathers there. r²SCAN relaxed 4 of the potential's forms on the faces. The two materials stay joined at the cell's second interface.", "lab_check": "This sort missed its lab check, of the sign of a guest's effect on adhesion. With the guest in the lowest form that counted on either face, r²SCAN (in some cases r²SCAN+rVV10) had the right sign in 12 of 13 cases where it lowers a measured adhesion, and in 6 of 11 where it raises one (3 of 11 before we found values on oxides' faces unsound, and stopped counting them). With the guest kept on the wire's face those were 9 of 13 and 9 of 11. Most of the measurements are loose, and a bare face can be far more reactive than a real one.", "with_the_guest_on_the_face_of_the_wire": {"form": "added, 2.0 Å beyond the outermost plane of the face of CuAl2", "r²SCAN": {"guest_to_neighbours_A": {"Al": [1.68]}, "largest_move_of_the_host_A": 0.41, "guest_Bader_charge_e": -0.92, "change_in_work_function_eV": 0.75, "segregation_energy_eV": -1.38}, "change_in_work_of_separation_eV_per_guest": {"r²SCAN": -0.5, "PBEsol": -0.61, "RPBE": -0.75}, "at_this_coverage": {"r²SCAN": {"J_m2": -0.11, "percent_of_the_clean_work": -6.6}}, "agreement": "The methods agree on the sign. In r²SCAN, PBEsol and RPBE it lowers the work of this parting, which isn't the easiest. They span 0.25 eV, or 33% of the largest."}, "with_the_guest_on_the_face_of_the_other_material": {"form": "added, 2.0 Å beyond the outermost plane of the face of TiN", "r²SCAN": {"guest_to_neighbours_A": {"Ti": [1.82]}, "largest_move_of_the_host_A": 0.32, "guest_Bader_charge_e": -0.69, "change_in_work_function_eV": 0.9, "segregation_energy_eV": -1.38}, "change_in_work_of_separation_eV_per_guest": {"r²SCAN": -0.5, "PBEsol": -0.44, "RPBE": -0.62}, "at_this_coverage": {"r²SCAN": {"J_m2": -0.11, "percent_of_the_clean_work": -6.6}}, "agreement": "The methods agree on the sign. In r²SCAN, PBEsol and RPBE it lowers the work of separation of the interface. They span 0.18 eV, or 29% of the largest."}}, "structure": {"about": "The lowest form at the interface, relaxed in r²SCAN, in Å, from the guest outwards. The interface is normal to z.", "cell": [[6.001, 6.001, 0.0], [-6.001, 6.001, 0.0], [0.0, 0.0, 23.593]], "atoms": "F 0.00 0.00 0.00; Al -1.31 1.30 -0.13; Ti 0.17 -0.17 2.01; N -1.34 1.34 1.82; Al 1.87 -1.87 -0.13; Al 2.10 1.78 -0.29; Al -1.78 -2.10 -0.29; N 1.67 1.36 1.76; N -1.36 -1.67 1.76; N 1.65 -1.65 1.80; Al -0.80 -1.10 -2.69; Al 1.10 0.80 -2.70; Cu 0.15 2.87 -1.33; Cu -2.87 -0.15 -1.33; Cu 3.15 -0.18 -1.31; Cu 0.18 -3.16 -1.31; Ti -2.80 -0.20 1.95; Ti 0.20 2.80 1.96; Ti 0.11 -3.11 1.93; Ti 3.11 -0.11 1.93; Al -1.89 1.89 -2.71; N 0.16 -0.16 4.01; Al 2.20 -2.19 -2.77; Ti -1.37 1.37 3.99; Ti -2.84 2.84 1.99; Al -1.39 4.26 -0.08; Al -4.27 1.39 -0.08; Ti -1.35 -1.67 3.98; Ti 1.67 1.36 3.98; Ti 1.68 -1.68 3.97; Ti 3.16 2.84 2.00; Cu -2.86 -0.15 -3.82; Al 1.45 4.55 -0.13; Cu 0.16 2.86 -3.82; N -1.34 4.34 1.88; N -4.34 1.34 1.88; N -2.84 -0.16 4.01; N 0.16 2.84 4.01; Cu 0.14 -3.15 -3.82; Cu 3.15 -0.14 -3.82; Al 4.87 1.12 -0.14; N -4.35 -1.65 1.85; N 0.16 -3.16 4.00; N 3.16 -0.16 4.00; Al -3.79 -2.21 -2.69; Al -0.80 0.81 -5.05; N -1.33 -4.67 1.85; Al -1.90 -4.10 -2.68; Al 1.09 -1.09 -5.07; Al -0.79 4.91 -2.71; Al -4.91 0.79 -2.71; N -2.84 2.84 4.02; Al -1.89 -2.19 -5.05; Al 2.19 1.90 -5.05; N -2.84 -3.16 4.03; Ti -4.34 1.34 3.98; Ti -1.34 4.34 3.98; Ti 0.16 -0.15 6.10; Ti -4.36 -1.63 3.98; Ti -5.85 -0.15 1.99; Ti -1.32 -4.68 3.98; N -1.34 1.35 6.15; N -1.34 -1.65 6.15; N 1.66 1.34 6.15; N 1.66 -1.65 6.15; Al -3.81 1.90 -5.05; Al -1.89 3.81 -5.05; Ti -2.83 -0.16 6.12; Ti 0.17 2.83 6.12; Cu -2.85 -0.15 -6.25; Cu 0.15 2.85 -6.25; Ti 0.15 -3.14 6.12; Ti 3.15 -0.15 6.12; Cu 0.15 -3.15 -6.25; Cu 3.15 -0.14 -6.25; N -5.84 -0.16 4.03; Al 1.11 4.89 -5.05; Al -0.81 -5.19 -5.05; Ti -2.84 2.85 6.11; Ti -2.84 -3.16 6.11; Al -0.81 -1.11 -7.47; Al 1.12 0.82 -7.47; N -4.34 1.35 6.15; N -1.34 4.35 6.15; N -4.34 -1.66 6.15; N -1.34 -4.65 6.15; Al -1.88 1.89 -7.46; Al 2.19 -2.18 -7.46; N 0.16 -0.15 8.19; Ti -1.35 1.36 8.23; Ti -5.84 -0.15 6.12; Ti -1.33 -1.64 8.23; Ti 1.65 1.34 8.23; Ti 1.67 -1.66 8.23; Al -3.81 -2.18 -7.46; N -2.84 -0.15 8.21; N 0.16 2.85 8.21; Al -1.89 -4.11 -7.47; N 0.16 -3.15 8.21; N 3.16 -0.15 8.21; Al -0.81 4.89 -7.46; Al -4.88 0.82 -7.47; Cu -2.85 -0.15 -8.65; Cu 0.16 2.86 -8.65; N -2.84 2.85 8.19; Cu 0.16 -3.15 -8.65; Cu 3.16 -0.15 -8.65; N -2.84 -3.15 8.19; Ti -4.35 1.34 8.23; Ti -1.33 4.36 8.23; Ti -4.33 -1.66 8.23; Ti -1.35 -4.64 8.23; Al -0.80 0.81 -9.86; Al 1.12 -1.11 -9.87; N -5.84 -0.15 8.19; Al -1.89 -2.19 -9.87; Al 2.20 1.89 -9.86; Cu -2.84 -0.15 10.13; Cu 0.16 2.85 10.13; Cu 0.16 -3.15 10.13; Cu 3.16 -0.15 10.13; Al -3.80 1.89 -9.87; Al -1.89 3.81 -9.87; Al -4.89 -1.11 -9.86; Al -0.80 -5.19 -9.86; Al -0.83 -1.15 11.33; Cu -2.84 -0.15 -11.06; Al 1.16 0.84 11.33; Cu 0.16 2.85 -11.06; Cu 0.16 -3.15 -11.06; Cu 3.16 -0.15 -11.06; Al -1.84 1.85 11.33; Al 2.17 -2.16 11.33; Al -3.83 -2.16 11.33; Al -1.84 -4.15 11.33; Al -4.84 0.84 11.33; Al -0.83 4.85 11.33"}, "run_times": ["relaxations with the learned potential PET-MAD, which propose the guest's sites, 4 runs (96 to 136 atoms): 119 to 229 s each on 16 vCPUs (AMD EPYC, Intel Xeon).", "r²SCAN relaxation, 15 runs (96 to 137 atoms): 118 to 2,282 s each on 8 vCPUs (AMD EPYC, Intel Xeon).", "r²SCAN single point, with a search for lower electronic states, in the DFT code, 3 runs (96 to 97 atoms): 535 to 624 s each on 8 vCPUs (AMD EPYC).", "PBEsol stresses of the perfect crystal, for its lattice, in the DFT code (6 atoms): 51 s on 16 vCPUs (AMD EPYC).", "PBEsol single point, with a search for lower electronic states, in the DFT code, 2 runs (96 to 97 atoms): 182 to 199 s each on 8 vCPUs (AMD EPYC).", "RPBE stresses of the perfect crystal, for its lattice, in the DFT code (6 atoms): 49 s on 16 vCPUs (AMD EPYC).", "RPBE single point, with a search for lower electronic states, in the DFT code, 2 runs (96 to 97 atoms): 186 to 209 s each on 8 vCPUs (AMD EPYC).", "r²SCAN single point, with a search for lower electronic states, in the DFT code, 3 runs (136 to 137 atoms): 557 to 1,883 s each on 16 vCPUs (AMD EPYC, Intel Xeon, Intel Xeon Platinum 8488C).", "PBEsol single point, with a search for lower electronic states, in the DFT code, 2 runs (136 to 137 atoms): 341 to 469 s each on 16 vCPUs (AMD EPYC, Intel Xeon).", "RPBE single point, with a search for lower electronic states, in the DFT code, 2 runs (136 to 137 atoms): 359 to 482 s each on 16 vCPUs (Intel Xeon).", "r²SCAN single point, with a search for lower electronic states, in the DFT code, 3 runs (136 to 137 atoms): 54 to 64 s each on one H100.", "PBEsol single point, with a search for lower electronic states, in the DFT code, 3 runs (136 to 137 atoms): 31 to 41 s each on one H100.", "RPBE single point, with a search for lower electronic states, in the DFT code, 3 runs (136 to 137 atoms): 32 to 43 s each on one H100."]}